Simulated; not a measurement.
{"formula": "YFeNi4", "space_group": "P-6m2", "property": "electric field gradients and quadrupole couplings", "method": {"name": "r²SCAN", "program": "our DFT code", "known_error": "In our tests on 74 crystals, none a known magnet or with a U, 83 quadrupole couplings lay typically 10% from the measured ones, but small ones can be far off, and in four salts with nearly degenerate d orbitals Fe's Mössbauer splittings were mostly 1.6 to 3 times too large."}, "notes": ["The gradients are for atoms at rest. Vzz is the tensor's principal value of largest size. A coupling is the size of eQVzz/h, for the isotope's tabulated quadrupole moment Q (Stone, IAEA, INDC(NDS)-0833, 2021). A site's number counts its element's sites in the structure's order.", "The gradients are those of the magnetic state, whose order, uneven filling of the orbitals or slight distortion can give a site a gradient or an asymmetry that the structure's symmetry forbids. Where it makes a site's atoms differ, the largest is given. An NQR line leaves out the hyperfine field of that order, which would split it.", "The remaining notes are on the crystal's structure and ground state.", "r²SCAN puts the magnetic metals Cr, Fe and Co too low in energy beside many of their compounds, so one that has been made can seem unstable, most of all where that element is among its competing phases.", "r²SCAN can give a metal moments that are too large, or that the real one lacks, and can choose the wrong order."], "caution": "Some of these results are doubtful; see the notes after them.", "values": {"sites": {"Y": {"Vzz_1e21_V_per_m2": 5.68, "asymmetry": 0.0}, "Fe": {"Vzz_1e21_V_per_m2": -8.65, "asymmetry": 0.0}, "Ni1": {"Vzz_1e21_V_per_m2": -1.54, "asymmetry": 0.0, "Vzz_axis": "along c", "isotope": "61Ni", "quadrupole_coupling_size_MHz": 6.03, "highest_NQR_line_MHz": 3.02}, "Ni2": {"Vzz_1e21_V_per_m2": -2.25, "asymmetry": 0.84, "Vzz_axis": "at right angles to c", "isotope": "61Ni", "quadrupole_coupling_size_MHz": 8.82, "highest_NQR_line_MHz": 4.9}}}, "structure": {"cell": {"a": 4.942, "c": 3.874}, "sites": [["Y", "1a", 0, 0, 0], ["Fe", "1c", "1/3", "2/3", 0], ["Ni", "1e", "2/3", "1/3", 0], ["Ni", "3k", 0.5015, 0.4985, 0.5]], "relaxed_in": "r²SCAN", "starting_structure": "a calculated one from the Materials Project"}, "ground_state": {"method": "r²SCAN", "program": "our DFT code", "energy_above_hull_meV_per_atom": 56, "magnetic_order": "ferromagnetic"}, "notes_on_the_results": {"notes": ["By Löwdin's projections, Ni1's d orbitals hold 8.88 electrons, and dxy + dx²−y² − (dxz + dyz)/2 − dz² is +0.09, with z along the axis of Vzz; Ni2's d orbitals hold 8.83 electrons, and dxy + dx²−y² − (dxz + dyz)/2 − dz² is +0.08, with z along the axis of Vzz. These counts move charge from anions to cations, so they compare only between sites with like neighbours, and to about 0.03 electron. A positive imbalance makes Vzz more positive, but uneven p orbitals, which aren't counted, often outweigh it.", "The gradient at Ni1 and Ni2 is less sure than the known error says. In our repeats of gradients over 0.3 × 10²¹ V/m² that passed our other checks, our DFT code's and VASP's sizes differed by over a quarter at 17 of 48 sites of Ni and 12 of 44 of Ir, against 4% of all others.", "At Y and Fe, a coarser mesh of k-points may change the gradient by up to a quarter, or by 0.04 × 10²¹ V/m² where it is small.", "Where the asymmetry is near 1, Vzz's sign and axis say little.", "The remaining notes are on the crystal's structure and ground state.", "The crystal lies 56 meV per atom above another structure of this formula, one built by analogy with a form of YNi₄Si, in space group Cmmm."]}, "run_times": {"this_property": ["Our DFT code, r²SCAN single point with electric field gradients, 2 runs (6 atoms, spin-polarised): 30 s (2,873 k-points) and 2.2 min (6,069 k-points) on 16 vCPUs.", "Our DFT code, r²SCAN single point (6 atoms, 1,300 k-points, spin-polarised): 2.1 min on 4 vCPUs (Intel Xeon).", "Together these used 52 vCPU-minutes."]}}